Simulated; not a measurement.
{"formula": "Mg3Ga2S6", "space_group": "R3", "property": "effective masses", "method": {"name": "r²SCAN without spin–orbit coupling or phonons, as the bare bands' conductivity masses, averaged over each edge's carriers at 300 K", "program": "The DFT code and BoltzTraP2 26.3.1", "known_error": "In our tests against HSE06 with spin–orbit coupling, r²SCAN's mean masses were 8% off for the electrons of 12 semiconductors and 13% off for the holes of nine, which were mostly too light."}, "notes": ["A carrier's mass is the harmonic mean over directions.", "The distance to the next band is the least at one k-point, among the states within 0.1 eV of the edge.", "Coordinates of k are in the reciprocal axes of the conventional cell.", "The remaining notes are on the crystal's structure and ground state.", "The gap in r²SCAN is typically 20 to 30% too narrow, by our tests."], "structure": {"cell": {"a": 6.847, "c": 18.776}, "sites": [["Mg", "9b", 0.0048, 0.3163, 0], ["Ga", "3a", 0, 0, 0.1697], ["Ga", "3a", 0, 0, 0.5062], ["S", "3a", 0, 0, 0.2916], ["S", "3a", 0, 0, 0.6289], ["S", "3a", 0, 0, 0.9505], ["S", "9b", 0.0366, 0.3352, 0.1314]], "relaxed_in": "r²SCAN", "starting_structure": "a calculated one, made by putting other elements into a structure from the Materials Project or the Crystallography Open Database and relaxing it with the learned potential PET-OMat"}, "values": {"electron_mass_mₑ": 0.4, "electron_masses_by_direction_mₑ": {"in the ab plane": 0.39, "along c": 0.42}, "electron_density_of_states_mass_mₑ": 0.38, "effective_density_of_conduction_states_at_300_K_per_cm3": 5.9e+18, "conduction_bottom_at": "Γ", "distance_to_the_next_conduction_band_eV": 1.18, "hole_mass_mₑ": 2.2, "hole_masses_by_direction_mₑ": {"in the ab plane": 5.9, "along c": 0.95}, "hole_density_of_states_mass_mₑ": 5.5, "effective_density_of_valence_states_at_300_K_per_cm3": 3.2e+20, "valence_top_at": "near k = (0.17, −0.04, 0.01)", "distance_to_the_next_valence_band_eV": 0.42}, "ground_state": {"method": "r²SCAN", "program": "dft", "energy_above_hull_meV_per_atom": 54, "magnetic_order": "none"}, "notes_on_the_results": {"notes": ["The valence band comes within 0.02 eV of its top at Γ too."]}, "run_times": {"this_property": ["r²SCAN single point with band energies, 3 runs (11 atoms, 50 k-points): from 10 s (bands at 1 k-point) to 13 s (bands at 40 k-points) on 4 vCPUs (AMD EPYC), summing to 35 s.", "r²SCAN single point with band energies, 4 runs (11 atoms, 50 k-points): from 16 s (bands at 320 k-points) to 23 s (bands at 237 k-points) on 16 vCPUs (AMD EPYC), summing to 78 s.", "BoltzTraP2, band interpolation and Boltzmann transport (11 atoms, 2 bands, 501 irreducible k-points): 24 s on 4 vCPUs (AMD EPYC).", "Together these used 25 vCPU-minutes."]}}